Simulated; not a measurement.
{"material": "amorphous Lu₀.₆Si₀.₄O₁.₇ on GaN", "family": "amorphous insulators on GaN and silicon carbide", "design": {"channel": "GaN", "host": "Lu", "guest": "Si", "share": 0.4, "nitrogen": 0}, "what": "band alignment of amorphous Lu₀.₆Si₀.₄O₁.₇ on GaN(0001)", "method": "The line-up is the mean of 10 stacks in r²SCAN, and the insulator's edges are the median of 6 vibrating cells in dielectric-dependent PBE0. All were quenched with the learned potential PET-MAD. The channel's edges are HSE06's, with spin–orbit coupling. The code is our DFT code, but for the channel's lattice and spin–orbit shift and the permittivity, which are VASP's. The interfaces are abrupt, with no interlayer. A stack has a gap if r²SCAN gives it over 0.3 eV at its one k-point. The others are averaged in, and the barriers are unsound if they are the majority. The optical permittivity is from r²SCAN in VASP.", "check_against_measurements": {"summary": "Barriers for holes were compared with 18 photoemission values from three groups, mostly of simple oxides on GaN. A change of insulator within one group's values was 0.63 eV off, against 1.03 eV for predicting no change, but among the metal oxides alone it was hardly better than predicting no change. Barriers for electrons failed the same check (1.6 eV off, no better than no change), and oxynitrides, the interface's own dipole and the other properties are unchecked.", "properties": {"barrier for holes": {"bar": "missed, with an error in a change of 0.63 eV, where 0.5 was allowed and predicting no change gives 1.03", "least_change_taken_as_resolved": "0.65 eV"}}, "failed": {"barrier for electrons": "an error in a change of 1.63 eV, against a bar of 0.50 and 1.60 for predicting no change"}}, "known_limit": "Against 12 measured cases on GaN and SiC, ten of this method's conduction edges were within about 0.8 eV, as often high as low. MgO's was about 3 eV too low, and that of an oxide of Al and Ti 1.5 eV too high. So a change in the barrier for electrons between insulators was no better than predicting none.", "caveats": ["By our own rule, a cell is partly crystallised if its cations' strongest Bragg peak is over half a perfect crystal's. Glassy ones have 0.15 to 0.4 of it, and some lie between.", "The hybrid's gaps of these glasses can miss those of real films by about 2 eV either way. Silica's is 9.9 eV against a measured 8.9 (Afanas'ev and Stesmans, 2000), and MgO's barriers on GaN are 2.3 eV for holes and 0.1 for electrons, against a measured 1.2 and 2.8 (Supardan and colleagues, 2019)."], "percent_of_stacks_with_a_gap": 100.0, "channel_gap_ev": 3.154, "values": {"electron_barrier_ev": 2.35, "hole_barrier_ev": 1.288, "insulator_gap_ev": 6.793, "density_g_cm3": 6.482, "optical_permittivity": 3.036}, "standard_errors_of_sampling": {"electron_barrier_ev": 0.177, "hole_barrier_ev": 0.194, "insulator_gap_ev": 0.142, "density_g_cm3": 0.022, "optical_permittivity": 0.008}, "partly_crystallised_but_counted_with_the_rest": {"stacks": "0 of 10", "cells_of_the_glass": "0 of 6"}, "definitions": "The barrier for holes is the channel's valence edge less the insulator's, and that for electrons is the insulator's conduction edge less the channel's. By our own rule, the glass's valence edge passes over one filled level for every 20 anions, which in oxides usually puts it 0.2 to 0.7 eV under the highest, and with nitrogen can put it further. Its conduction edge passes over up to as many empty levels that are spread over fewer than ten atoms.", "run_times": ["r²SCAN and HSE06 on the channel's crystal in our DFT code (4 atoms): 11 s on 16 vCPUs (Intel Xeon).", "melt, quench and vibrations of the glass with PET-MAD, 6 runs (108 atoms): 1,813 to 1,977 s each on 4 vCPUs (AMD EPYC, Intel Xeon).", "r²SCAN relaxation of the glass in our DFT code, 6 runs (108 atoms): 291 to 791 s each on 16 vCPUs (AMD EPYC).", "levels of the glass in our DFT code, once with HSE06 and twice with dielectric-dependent PBE0, 6 runs (108 atoms): 370 to 721 s each on 16 vCPUs (AMD EPYC, Intel Xeon).", "melt and quench of the insulator on the channel with PET-MAD, 10 runs (285 atoms): 726 to 1,690 s each on 16 vCPUs (AMD EPYC, Intel Xeon).", "r²SCAN relaxation of the stack in our DFT code, 10 runs (375 atoms): 449 to 918 s each on 16 vCPUs (AMD EPYC, Intel Xeon)."]}